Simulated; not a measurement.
{"molecule": "LaCl2(OMe)", "what": "The cross section and rate for the ionisation of dichloro(methoxo)lanthanum by electrons, with its polarisability, in the gas", "formula": "CH3Cl2LaO", "ligands": {"OMe": "methoxo"}, "about": "Each species is calculated as one molecule in vacuum, in its lowest form found. Molecules are chosen to fill series, and some have never been made.", "series": ["The ions of MCl2(OMe), in the gas", "The ions of LaCl2X, in the gas", "The ions of LaCl₃₋ₙ(OMe)ₙ, in the gas"], "method": {"structure": "The lowest form found of the neutral, a singlet, from starts that the learned potential OrbMol-v2 proposed. It was relaxed in ωB97X-D3(BJ), in PySCF.", "cross_section": "The binary-encounter-Bethe (BEB) model of Kim and Rudd (Phys. Rev. A 50, 3954), a formula with no fitted constant, on the binding and kinetic energies of Hartree–Fock orbitals from PySCF 2.15.1. Those are in def2-TZVP. The level with the largest share (53%) of the orbital that ωB97X-D3(BJ)'s ion lacks is moved to ωB97M-V's vertical ionisation energy, as is any that lies above that, and the others keep Hartree–Fock's energies, which are often too deep. The rates depend strongly on those levels, so they're rougher than the peak. It's the total over all the ions that a collision gives, but leaves out excitation followed by autoionisation. Orbitals of like energies are listed together. Atoms beyond Ne have that basis uncontracted, and SBKJC core potentials, after Huo and Kim (Chem. Phys. Lett. 319, 576). Ionisation from those cores is left out.", "on_G₀W₀'s_levels": "The same sum, on ωB97X-D3(BJ)'s orbitals in that basis, with their binding energies from PySCF's G₀W₀ (density-fitted, by analytic continuation), and with no level moved. Each estimates a band of the photoelectron spectrum, without spin–orbit coupling, though beyond about 20 eV a real band often breaks up into satellites. Levels that DFT puts deeper than 40 eV only keep DFT's energies, and are marked so. A level's make-up is Löwdin's, in the free atoms' orbitals.", "dipole_and_polarisability": "ωB97M-V without its VV10 term, in PySCF, with all electrons in x2c-TZVPPall and diffuse functions. The polarisability is the electronic part alone, from the dipole in small static fields."}, "checks_against_measurements": ["On 1 measured peak cross section of a transition metal's compound, BEB on Hartree–Fock's levels is off by 0.30 Å² (2.0%), but that is too few to judge. BEB on G₀W₀'s levels is off by 9.7%.", "The rates, and the cross sections away from the peak, aren't checked.", "On 23 measured first photoelectron bands of transition metals' compounds (mostly closed shells), G₀W₀ is off by a mean of 0.25 eV (2.6%) and at most 0.7 eV, which passes the limit of 5% that was set beforehand. Their deeper levels aren't checked.", "On 16 measured polarisabilities (of hydrides, halides, three metallocenes and OsO4), ωB97M-V is off by a mean of 0.31 Å³ (3.6%), which passes the limit of 6% that was set beforehand, as do its trends. It had no case like this one, so this counts as unchecked."], "vertical_ionisation_energy_eV": {"ωB97M-V": 10.24, "PBE0-D3(BJ)": 9.8, "r²SCAN-D4": 9.46, "B2GP-PLYP-D3(BJ)": 10.33, "CCSD(T)": 10.39}, "Hartree–Fock_orbitals_[binding_eV,kinetic_eV,electrons]": [[11.5, 34.0, 2, "moved to the ionisation energy"], [11.7, 29.6, 4], [11.8, 22.8, 4], [12.1, 41.2, 2], [12.6, 23.3, 2], [12.6, 32.4, 2], [16.0, 52.3, 2], [16.7, 33.3, 4], [24.0, 42.1, 2], [26.5, 21.0, 2], [27.4, 19.8, 2], [28.9, 25.8, 2], [29.4, 23.0, 2], [30.1, 17.9, 2], [36.0, 66.3, 2], [49.6, 17.1, 2], [306.7, 436.0, 2], [558.7, 794.4, 2]], "BEB_cross_section_Å²": {"12 eV": 0.307, "15 eV": 2.5, "20 eV": 6.05, "30 eV": 10.7, "50 eV": 14.7, "70 eV": 15.6, "100 eV": 15.1, "200 eV": 12.0, "500 eV": 6.98, "1000 eV": 4.21}, "its_peak": {"eV": 74, "Å²": 15.6}, "BEB_rate_coefficient_for_Maxwellian_electrons_m³_per_s": {"kT = 2 eV": {"value": 3.3e-16, "with_the_methods'_highest_and_lowest_ionisation_energies": [3.3e-16, 4e-16]}, "kT = 3 eV": {"value": 3.1e-15, "with_the_methods'_highest_and_lowest_ionisation_energies": [3e-15, 3.4e-15]}, "kT = 5 eV": {"value": 2.1e-14, "with_the_methods'_highest_and_lowest_ionisation_energies": [2.1e-14, 2.2e-14]}, "kT = 10 eV": {"value": 1.1e-13, "with_the_methods'_highest_and_lowest_ionisation_energies": [1.1e-13, 1.1e-13]}}, "on_G₀W₀'s_levels": {"G₀W₀_levels_[binding_eV,kinetic_eV,electrons,make-up]": [[10.5, 47.3, 2, "53% O 2p, 27% Cl 3p"], [10.7, 45.7, 2, "53% O 2p, 24% Cl 3p"], [11.0, 23.5, 4, "94% Cl 3p"], [11.2, 27.8, 2, "71% Cl 3p"], [11.3, 21.7, 2, "88% Cl 3p"], [11.6, 28.3, 2, "65% Cl 3p"], [11.8, 23.0, 2, "86% Cl 3p"], [14.7, 54.0, 2, "54% O 2p, 20% C 2p"], [15.5, 32.2, 4, "49% C 2p, 24% H 1s"], [21.6, 44.7, 2, "33% C 2s, 32% H 1s"], [23.0, 17.8, 4, "79% Cl 3s"], [26.4, 30.8, 2, "71% La 5p"], [26.8, 24.1, 2, "93% La 5p"], [26.9, 20.4, 2, "79% La 5p"], [30.6, 62.8, 2, "60% O 2s"], [44.8, 17.3, 2, "98% La 5s", "DFT's"], [280.7, 435.6, 2, "99% C 1s", "DFT's"], [522.5, 793.8, 2, "100% O 1s", "DFT's"]], "BEB_cross_section_Å²": {"12 eV": 0.753, "15 eV": 3.38, "20 eV": 7.41, "30 eV": 12.6, "50 eV": 16.9, "70 eV": 17.6, "100 eV": 17.0, "200 eV": 13.2, "500 eV": 7.66, "1000 eV": 4.61}, "its_peak": {"eV": 70, "Å²": 17.6}, "BEB_rate_coefficient_for_Maxwellian_electrons_m³_per_s": {"kT = 2 eV": 4.8e-16, "kT = 3 eV": 4.1e-15, "kT = 5 eV": 2.6e-14, "kT = 10 eV": 1.3e-13}, "agreement": "Its first level, at 10.46 eV, is 2% above ωB97M-V's vertical ionisation energy. Its peak is 13% above that on Hartree–Fock's levels, and its rate at kT = 3 eV is 34% above theirs."}, "in_ωB97M-V": {"dipole_moment_D": 4.14, "mean_polarisability_Å³": 13.4}, "atoms_in_ωB97X-D3(BJ)_Å": "La 0.000 0.000 0.000; Cl -1.308 -1.886 1.268; Cl -0.753 2.509 0.171; C 3.471 -0.588 -0.283; O 2.089 -0.350 -0.253; H 3.999 0.110 0.377; H 3.862 -0.458 -1.298; H 3.697 -1.609 0.045", "run_times": ["ωB97X-D3(BJ) relaxations of a neutral species, with its vibrations, and its single points in four functionals and with spin–orbit coupling, and its ions at that structure, its Hartree–Fock orbitals and its dipole in small fields, in PySCF (8 atoms): 449 s on 8 vCPUs (AMD EPYC).", "ωB97X-D3(BJ) single points of a neutral and its cation, with the neutral's Hartree–Fock orbitals and G0W0 levels, in PySCF (8 atoms): 75 s on 4 vCPUs (AMD EPYC)."]}